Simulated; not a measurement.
{"formula": "Ca11Al14O32", "space_group": "C2", "property": "relaxed structure and formation energy", "method": {"name": "r²SCAN", "program": "dft", "known_error": "On oxides and halides in our tests, it missed measured formation enthalpies by 0.07 eV per atom and volumes by 1% on average. Its competing phases and elements may have used one too. Put on one zero, their energies agreed within 0.13 meV per atom in nine of ten, but about one magnetic run in fifty ended in another state."}, "notes": ["A learned potential took the relaxation's first steps, and DFT finished it. No distortion of lower symmetry was looked for, except any that an order of spins or orbitals brings, so the crystal may be unstable against one.", "The hull is built from a list of measured and predicted phases of these elements, in the same method. Most of those were relaxed by a learned potential and then loosely by DFT, which in a few left the potential's cell as it was.", "A label such as Ca1 counts that element's sites, in the structure's order.", "The formation energy is relative to fcc Ca, fcc Al and O₂ molecules.", "Our list of phases has no other structure of this formula, so none was compared.", "The relaxed crystal is itself among the listed phases, one from the Materials Project.", "The gap in r²SCAN is typically 20 to 30% too narrow, by our tests."], "values": {"formation_energy_eV_per_atom": -3.301, "energy_above_hull_meV_per_atom": 14, "cohesive_energy_eV_per_atom": 6.18, "band_gap_eV": 3.83, "gap_is_direct": true, "least_direct_gap_eV": 3.83, "density_g_per_cm3": 2.56, "volume_Å3_per_atom": 15.14, "magnetic_order": "none", "dimensions_of_bonding": 3, "is_polar": true, "nearest_neighbours_Å": {"Al–O": 1.7, "Ca–O": 2.26}, "neighbours": {"Ca1, Ca2, Ca3, Ca4, Ca5, Ca6 and Ca7": "6 O at 2.26 to 2.61 Å [distorted CaO₆ trigonal prism]", "Al1, Al2, Al3, Al4, Al5, Al6, Al7 and Al8": "4 O at 1.70 to 1.79 Å [AlO₄ tetrahedron, angles 98 to 128°]", "O1 and O4": "2 Al at 1.71 to 1.75 Å (136 to 145° apart) and 1 Ca at 2.33 to 2.36 Å", "O2, O3, O7, O8, O9, O10, O12, O13, O14 and O15": "2 Al at 1.73 to 1.79 Å (132 to 141° apart) and 2 Ca at 2.33 to 2.61 Å", "O5, O6 and O11": "1 Al at 1.73 to 1.75 Å and 3 Ca at 2.39 to 2.48 Å", "O16": "1 Al at 1.70 Å and 2 Ca at 2.26 Å"}, "shortest_distances_of_other_pairs_Å": {"Ca–Al": 3.09, "Al–Al": 3.22, "Ca–Ca": 3.59}, "lowest_mixture_of_other_formulas": [{"formula": "Ca5Al6O14", "space_group": "Cmc2_1", "share_of_atoms": 0.877, "formation_energy_eV_per_atom": -3.314, "structure_is_from": "the Materials Project"}, {"formula": "CaAl2O4", "space_group": "P2_1/m", "share_of_atoms": 0.123, "formation_energy_eV_per_atom": -3.327, "structure_is_from": "the Materials Project"}], "energy_above_that_mixture_meV_per_atom": 14}, "structure": {"cell": {"a": 16.972, "b": 11.986, "c": 11.945, "beta": 134.74}, "sites": [["Ca", "2a", 0, 0, 0], ["Ca", "2a", 0, 0.4742, 0], ["Ca", "2b", 0, 0.7275, 0.5], ["Ca", "4c", 0.1124, 0.8637, 0.8609], ["Ca", "4c", 0.1338, 0.3558, 0.3882], ["Ca", "4c", 0.2477, 0.1111, 0.6321], ["Ca", "4c", 0.2499, 0.6098, 0.8871], ["Al", "2a", 0, 0.7359, 0], ["Al", "2b", 0, 0.9886, 0.5], ["Al", "4c", 0.017, 0.5936, 0.2498], ["Al", "4c", 0.0176, 0.1269, 0.2868], ["Al", "4c", 0.1255, 0.3592, 0.8735], ["Al", "4c", 0.2263, 0.8772, 0.2124], ["Al", "4c", 0.2325, 0.8434, 0.7496], ["Al", "4c", 0.2492, 0.6098, 0.6251], ["O", "4c", 0.0325, 0.2602, 0.7382], ["O", "4c", 0.0434, 0.4652, 0.8492], ["O", "4c", 0.0556, 0.6449, 0.1548], ["O", "4c", 0.0622, 0.0582, 0.4525], ["O", "4c", 0.0644, 0.6787, 0.748], ["O", "4c", 0.0683, 0.0458, 0.8844], ["O", "4c", 0.0948, 0.8274, 0.034], ["O", "4c", 0.1008, 0.8968, 0.6555], ["O", "4c", 0.1475, 0.5534, 0.436], ["O", "4c", 0.1497, 0.1633, 0.3613], ["O", "4c", 0.1805, 0.4235, 0.2456], ["O", "4c", 0.1918, 0.0145, 0.2232], ["O", "4c", 0.1926, 0.7106, 0.6571], ["O", "4c", 0.2148, 0.4128, 0.8607], ["O", "4c", 0.2174, 0.3052, 0.0659], ["O", "4c", 0.2189, 0.2957, 0.6302]], "relaxed_in": "r²SCAN", "before_relaxation": {"source": "a calculated one from the Materials Project", "space_group": "C2", "cell": {"a": 16.979, "b": 11.996, "c": 11.954, "beta": 134.73}, "sites": [["Ca", "2a", 0, 0, 0], ["Ca", "2a", 0, 0.4733, 0], ["Ca", "2b", 0, 0.7266, 0.5], ["Ca", "4c", 0.1119, 0.8634, 0.8603], ["Ca", "4c", 0.1341, 0.3555, 0.3884], ["Ca", "4c", 0.2477, 0.1105, 0.6326], ["Ca", "4c", 0.2498, 0.6094, 0.8877], ["Al", "2a", 0, 0.7354, 0], ["Al", "2b", 0, 0.9882, 0.5], ["Al", "4c", 0.017, 0.5931, 0.2497], ["Al", "4c", 0.0177, 0.1266, 0.2868], ["Al", "4c", 0.1256, 0.3588, 0.8736], ["Al", "4c", 0.2264, 0.8768, 0.2123], ["Al", "4c", 0.2325, 0.843, 0.7496], ["Al", "4c", 0.2491, 0.6093, 0.625], ["O", "4c", 0.0328, 0.2596, 0.7388], ["O", "4c", 0.0436, 0.4649, 0.8491], ["O", "4c", 0.0552, 0.6445, 0.1546], ["O", "4c", 0.0617, 0.0578, 0.4518], ["O", "4c", 0.0645, 0.6781, 0.7483], ["O", "4c", 0.0682, 0.0454, 0.8842], ["O", "4c", 0.095, 0.8268, 0.0346], ["O", "4c", 0.1009, 0.8966, 0.6553], ["O", "4c", 0.1472, 0.5534, 0.436], ["O", "4c", 0.1496, 0.1624, 0.361], ["O", "4c", 0.1807, 0.4231, 0.2458], ["O", "4c", 0.1923, 0.0139, 0.2238], ["O", "4c", 0.1928, 0.7104, 0.6572], ["O", "4c", 0.2147, 0.4121, 0.8605], ["O", "4c", 0.2172, 0.3052, 0.0659], ["O", "4c", 0.2188, 0.2952, 0.6304]]}}, "notes_on_the_results": {"notes": ["Through its 6 O, each Ca shares edges with 3 to 4 Ca and 3 Al, and corners with 4 Al. Through its 4 O, each Al shares edges with 1 to 3 Ca, and corners with 2 to 4 Ca and 3 to 4 Al (Al–O–Al 132 to 145°).", "No moments survive from a start with parallel spins.", "The band gap is direct, at Γ. The valence bands are as high at the zone-boundary point k = (1, 0, −0.5), to within 0.01 eV. Here k is in the reciprocal axes of the conventional cell."]}, "run_times": {"relaxation_and_ground_state": ["The learned potential PET-MAD, first guess at the structure, which DFT may not use (57 atoms): 23 s on 4 vCPUs (Intel Xeon).", "r²SCAN single point, 2 runs (57 atoms): 25 s (16 k-points, spin-polarised) and 37 s (60 k-points) on 16 vCPUs (AMD EPYC).", "r²SCAN relaxation (57 atoms, 16 k-points, 4 steps): 24 s on 16 vCPUs (AMD EPYC).", "r²SCAN single point with band energies, 2 runs (57 atoms, 16 k-points): 26 s (bands at 10 k-points) and 34 s (bands at 24 k-points) on 16 vCPUs (AMD EPYC).", "Together these used 40 vCPU-minutes."]}}